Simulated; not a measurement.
{"formula": "Co(HSeO3)2·2H2O", "space_group": "P2_1/c", "property": "orbital make-up of the electronic states", "method": {"name": "r²SCAN+U+rVV10 (U = 2.3 eV on Co), with Löwdin's projections of the states", "program": "our DFT code", "known_error": "In our tests on eleven compounds of Cr to Ni, VASP's U, which acts on other orbitals than our DFT code's, gave the d states 1 to 9 points more of the valence edge, in one made the lowest empty state another band's, and moved the d states' centre up by up to 0.4 eV and the anion's p down by up to 0.6 in the five where those were compared, while another choice of orbitals often changes a share by 10 to 60% of itself."}, "notes": ["Our DFT code projects the states on free atoms' orbitals, made orthogonal by Löwdin's method, and our own script averages over energy, so counts and shares are approximate.", "A shell's centre is the mean energy of the middle 80% of its filled states, over all its element's atoms, and its marks are the means around their 10% and 90% points. Its count includes its share of the bonds, so a formally empty shell has one too.", "What a shell has below the lowest energy that is counted, as in the 2s bands of N, O and F, is left out, so its count can be short.", "Energies are from the valence-band top, and states are counted down to −12 eV. A shell may have gaps between its marks, so its centre is a mean and needn't be a level. Weight in a distant band can pull a mark far out, and the centre too.", "The U lowers the filled states of the shell that it acts on and raises the empty ones, so these figures depend on its size.", "The shares of the highest filled and the lowest empty state are means over any states that are degenerate with them. Those within 0.3 eV can differ, since a flatter band nearby can outweigh that state.", "The rest of the states lies in shells that aren't named, such as most elements' outer s, or in no orbital, as between the atoms. Most metals' empty p shells aren't projected on, so their neighbours' counts and shares take in part of that weight.", "These states are calculated without spin–orbit coupling, which would split Se 4p.", "The remaining notes are on the crystal's structure and ground state.", "In our tests on oxides, the gap in r²SCAN with a U missed measured ones by 0.5 eV on average, and was about as often too wide as too narrow.", "r²SCAN+U+rVV10 can choose the wrong magnetic order, or give one to a crystal that really has none."], "caution": "The crystal's structure or ground state is in some doubt; see the notes after the results.", "values": {"filled_shells": {"Co 3d": {"electrons_per_atom": 7.2, "centre_eV": -2.12, "lower_mark_eV": -5.0, "upper_mark_eV": -0.2}, "H 1s": {"electrons_per_atom": 0.4, "centre_eV": -7.52, "lower_mark_eV": -9.2, "upper_mark_eV": -4.3}, "Se 4p": {"electrons_per_atom": 2.1, "centre_eV": -5.42, "lower_mark_eV": -7.8, "upper_mark_eV": -1.8}, "O 2p": {"electrons_per_atom": 4.9, "centre_eV": -3.83, "lower_mark_eV": -7.8, "upper_mark_eV": -1.3}}, "shares_within_0.3_eV_of_the_valence_band_top_percent": {"Co 3d": 70, "O 2p": 25, "Se 4p": 2, "the rest": 2}, "shares_within_0.3_eV_of_the_conduction_band_bottom_percent": {"Co 3d": 78, "Se 4p": 12, "O 2p": 6, "H 1s": 1, "the rest": 4}, "shares_of_the_highest_filled_state_percent": {"Co 3d": 73, "O 2p": 23, "Se 4p": 3, "the rest": 2}, "shares_of_the_lowest_empty_state_percent": {"Co 3d": 56, "Se 4p": 26, "O 2p": 9, "H 1s": 2, "the rest": 7}, "other_spins_edge_below_the_valence_band_top_eV": 0.22, "other_spins_edge_above_the_conduction_band_bottom_eV": 0.52, "top_and_bottom_have_opposite_spins": false}, "structure": {"cell": {"a": 7.067, "b": 6.795, "c": 8.318, "beta": 120.32}, "sites": [["Co", "2a", 0, 0, 0], ["H", "4e", 0.1178, 0.2149, 0.3746], ["H", "4e", 0.2089, 0.161, 0.5853], ["H", "4e", 0.5051, 0.0287, 0.2371], ["Se", "4e", 0.333, 0.7355, 0.39], ["O", "4e", 0.0795, 0.6794, 0.3447], ["O", "4e", 0.2008, 0.2324, 0.0034], ["O", "4e", 0.2896, 0.5669, 0.7545], ["O", "4e", 0.3451, 0.5452, 0.2441]], "relaxed_in": "r²SCAN+U+rVV10 (U = 2.3 eV on Co)", "starting_structure": "a calculated one from the Materials Project"}, "ground_state": {"method": "r²SCAN+U+rVV10", "program": "our DFT code", "energy_above_hull_meV_per_atom": 0, "magnetic_order": "ferromagnetic", "kind_of_order_is_decided_in_this_method": false}, "notes_on_the_results": {"notes": ["The remaining notes are on the crystal's structure and ground state.", "The magnetic order is undecided, since the lowest states are too close to rank with confidence.", "The gap depends on the order: in r²SCAN+U+rVV10 and on the same k-points, another state, with opposed spins and no net moment, has a gap that is 0.17 eV wider.", "The electrons with a U may settle in several states, and this is the lowest that a search found in this cell."]}, "run_times": {"this_property": ["Our DFT code, r²SCAN+U+rVV10 single point with density of states (34 atoms, 4×4×4 k-mesh, 576-point k-mesh for the density of states, spin-polarised): 2.2 min on 16 vCPUs (AMD EPYC)."]}}